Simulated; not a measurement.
{"material": "Zn on InGaP₂(110)", "family": "semiconductors under one contact", "design": {"semiconductor": "InGaP2", "face": "(110)", "contact": "Zn"}, "name": "Zn on InGaP₂(110)", "semiconductor": "InGaP2", "semiconductor_face": "(110)", "contact": "Zn", "contact_structure": "hcp", "contact_space_group": "P6_3/mmc", "spin": "none, so any magnetic order is left out", "terminating_element": null, "segregated_element": null, "method": "Periodic cells of alternating semiconductor and contact, each with two interfaces and its own orientation of the contact, which takes the strain. The learned potential PET-MAD chose each cell's endings and arrangement. Our DFT code then relaxed all but the semiconductor's middle in r²SCAN (PAW, 480 eV). A barrier joins r²SCAN's Fermi level to the bulk's HSE06 band edges through the electrostatic potential in that middle, with spin–orbit coupling in the valence edge. It and the interface energy are means of the cell's two interfaces. The interface energy is against the bulk semiconductor and the strained contact, whose strain energy is the learned potential's, at the chemical potentials given, which are in the middle of any range that is left free, and against the pure element for any added atoms. That with no reservoir has each cell at the potentials that favour it least, of those that the two crystals allow with the difference between the two mixed elements held as given. A relaxation has settled once its forces are under 0.12 eV/Å and the next step promises under 0.03 eV, or once they are under 0.35 eV/Å and two steps have gained under 0.03 eV.", "check_against_measurements": {"summary": "The calculated electron barriers were compared with 84 published values, for cleanly laid metals and a few silicides on 16 semiconductors, and their difference between two semiconductors under one contact was 0.42 eV off (root mean square), or 0.38 eV without two partly finished cases. Diamond, SiC, GaN and ZnO were then set aside, as their barriers had been 0.6 to 1.2 eV off in separate checks of changing the contact, and on the other eleven it was 0.30 eV off, against 0.58 eV for predicting none, with barriers that were 0.16 eV too low on average, and nearly 0.4 eV on ZnS, ZnTe and CdTe. The difference between two contacts on one III–V crystal was worse than predicting none, and so was that between two nitrides or other such compounds on Si or Ge. On Ge, counting a later comparison, six of the seven contacts that were calculated under 0.35 eV measure 0.49 to 0.60. The ordered alloys, InAs, GaSb, AlSb, AlP, BP, BAs, BeTe, CdSe, the polar faces of CdS, compound contacts on any of these but Si and Ge, hole barriers, interface energies and the effect of changing the face are unchecked.", "properties": {"electron barrier": {"bar": "missed, with an error in a change of 0.42 eV, against a bar of 0.40 and 1.50 for predicting no change, once two partly finished cases are counted", "least_change_taken_as_resolved": "0.45 eV"}}, "failed": {"a barrier's change between two contacts on one III–V crystal": "an error in a change of 0.22 eV, against a bar of 0.40 and 0.17 for predicting no change", "a barrier's change between two nitrides or other such compounds on Si or Ge": "an error in a change of 0.36 eV, against a bar of 0.40 and 0.26 for predicting no change"}}, "notes": ["every interface is clean and at 0 K; the search lets the outer 3 to 4 Å of each crystal mix, which for a reactive metal can take up most or all of the contact, as that may be only 11 Å thick", "the search is short and can miss the lowest arrangement, and the barriers have no image lowering or band bending", "the k-mesh is shifted to leave out the zone's centre, so states at a band's very edge aren't sampled; a negative barrier means that the Fermi level lies in the band, and its size is rough", "VASP supplied the band edges' small steps from the k-mesh to the true extrema, and the spin–orbit shift", "the two mixed elements' chemical potentials differ as the energies of formation of InP and GaP do, or as nearly as the contact allows", "InGaP₂ is an ordered crystal, which stands for the alloy with equal parts"], "caution": "Some of these results are doubtful; see the notes after them.", "electron_barrier_eV": 1.02, "hole_barrier_eV": 0.71, "hse06_band_gap_eV": 1.73, "interface_energy_J_per_m2": 0.55, "interface_energy_with_no_reservoir_J_per_m2": 0.66, "values_are": "means over the cells", "cells_without_a_result": 0, "barrier_standard_error_eV": 0.08, "barrier_standard_error_is": "from the 0.14 eV by which such a contact's cells usually scatter", "chemical_potentials_against_the_elements_eV": {"In": -0.35, "Ga": -0.64, "P": -0.35, "Zn": 0.0}, "cells": [{"contact_face": "(0001)", "contact_strains_percent": [5.8, -1.4], "area_angstrom2": 68.6, "formula": "Ga18In16P39Zn74", "electron_barrier_eV": 1.05, "hole_barrier_eV": 0.68, "interface_energy_J_per_m2": 0.46, "rough_electron_barriers_at_the_semiconductors_upper_and_lower_faces_from_the_field_in_its_middle_eV": [0.97, 1.14], "k_mesh": [4, 4, 1], "largest_force_eV_per_angstrom": 0.032, "relaxation_settled": true, "thickest_mixed_layer_angstrom": 0.6, "contact_atoms": 74, "contact_atoms_over_3.6_angstrom_from_the_semiconductors": 56, "structure_from_the_learned_potential": {"lattice_angstrom": [[4.002, 5.714, 0.0], [-8.004, 5.714, 0.0], [3.941, -0.052, 40.796]], "species": ["Zn", "Zn", "Zn", "Zn", "Zn", "Zn", "Zn", "Zn", "Zn", "Zn", "Zn", "Zn", "Zn", "Zn", "Zn", "Zn", "In", "P", "P", "P", "Zn", "Zn", "P", "P", "P", "Ga", "Ga", "Ga", "In", "In", "In", "P", "P", "P", "Ga", "P", "Ga", "P", "Ga", "P", "P", "In", "P", "In", "P", "In", "Ga", "P", "Ga", "P", "Ga", "P", "P", "In", "P", "In", "P", "In", "Ga", "P", "Ga", "P", "Ga", "P", "P", "In", "P", "In", "P", "In", "Ga", "P", "Ga", "P", "Ga", "P", "P", "P", "P", "In", "In", "In", "Ga", "Ga", "Ga", "P", "P", "P", "Zn", "P", "Zn", "Zn", "P", "P", "Zn", "Zn", "Zn", "Zn", "Zn", "Zn", "Zn", "Zn", "Zn", "Zn", "Zn", "Zn", "Zn", "Zn", "Zn", "Zn", "Zn", "Zn", "Zn", "Zn", "Zn", "Zn", "Zn", "Zn", "Zn", "Zn", "Zn", "Zn", "Zn", "Zn", "Zn", "Zn", "Zn", "Zn", "Zn", "Zn", "Zn", "Zn", "Zn", "Zn", "Zn", "Zn", "Zn", "Zn", "Zn", "Zn", "Zn", "Zn", "Zn", "Zn", "Zn", "Zn", "Zn"], "cartesian_positions_angstrom": [[-2.965, 6.186, -15.992], [-2.272, 8.952, -16.006], [-0.346, 6.799, -15.915], [-4.068, 11.031, -15.8], [-3.661, 3.613, -15.889], [0.607, 2.158, -15.68], [-1.123, 4.088, -15.744], [-4.832, 8.469, -15.716], [1.434, 4.706, -15.663], [-5.556, 5.983, -15.536], [-2.068, 1.875, -14.749], [-1.985, 7.452, -14.027], [-3.696, 5.539, -13.714], [-2.293, 10.058, -13.707], [-0.02, 5.816, -13.659], [2.929, 5.737, -13.459], [-1.959, 2.705, -12.13], [0.055, 4.321, -11.913], [-3.986, 10.068, -11.906], [-4.062, 4.248, -11.862], [-1.954, 8.487, -11.783], [2.034, 3.144, -11.595], [-5.975, 7.061, -10.127], [2.003, 6.998, -10.008], [-2.007, 7.019, -10.032], [-3.962, 11.464, -9.961], [-4.0, 5.713, -9.975], [-0.014, 5.686, -9.959], [-5.986, 8.544, -8.04], [-2.006, 2.86, -8.02], [-2.002, 8.562, -8.019], [-3.993, 10.124, -7.988], [-4.009, 4.408, -7.984], [0.01, 4.39, -7.975], [-4.002, 5.714, -6.003], [-2.001, 7.021, -6.003], [4.002, 5.714, -6.003], [-6.003, 7.021, -6.003], [0.0, 5.714, -6.003], [2.001, 7.021, -6.003], [-4.002, 4.406, -4.002], [-2.001, 8.57, -4.002], [-4.002, 10.119, -4.002], [2.001, 2.857, -4.002], [0.0, 4.406, -4.002], [-2.001, 2.857, -4.002], [-4.002, 5.714, -2.001], [-2.001, 7.021, -2.001], [4.002, 5.714, -2.001], [-6.003, 7.021, -2.001], [0.0, 5.714, -2.001], [2.001, 7.021, -2.001], [-4.002, 4.406, 0.0], [-2.001, 8.57, 0.0], [-4.002, 10.119, 0.0], [2.001, 2.857, 0.0], [0.0, 4.406, 0.0], [-2.001, 2.857, 0.0], [-4.002, 5.714, 2.001], [-2.001, 7.021, 2.001], [4.002, 5.714, 2.001], [-6.003, 7.021, 2.001], [0.0, 5.714, 2.001], [2.001, 7.021, 2.001], [-4.002, 4.406, 4.002], [-2.001, 8.57, 4.002], [-4.002, 10.119, 4.002], [2.001, 2.857, 4.002], [0.0, 4.406, 4.002], [-2.001, 2.857, 4.002], [-4.002, 5.714, 6.003], [-2.001, 7.021, 6.003], [4.002, 5.714, 6.003], [-6.003, 7.021, 6.003], [0.0, 5.714, 6.003], [2.001, 7.021, 6.003], [-4.003, 10.108, 7.955], [-3.999, 4.392, 7.979], [-0.012, 4.401, 7.991], [-6.013, 8.576, 8.009], [-2.002, 2.826, 8.042], [-2.001, 8.544, 8.048], [-4.068, 11.445, 9.902], [-3.931, 5.756, 9.905], [-0.002, 5.698, 9.985], [-6.025, 6.997, 10.079], [1.962, 7.056, 10.098], [-1.961, 7.046, 10.102], [1.932, 3.1, 11.625], [-3.98, 9.893, 11.693], [-1.998, 2.895, 11.861], [-1.998, 8.608, 11.833], [-0.1, 4.283, 11.918], [-4.085, 4.406, 11.944], [-5.684, 6.242, 12.552], [-3.988, 11.166, 13.624], [-0.364, 5.818, 13.671], [0.055, 8.362, 13.729], [-4.555, 8.266, 13.774], [0.645, 2.218, 13.824], [2.146, 7.106, 13.939], [-3.566, 5.301, 14.128], [-2.216, 7.535, 14.312], [1.876, 4.546, 14.499], [-6.068, 5.812, 15.17], [-3.551, 9.496, 15.827], [-0.1, 3.775, 15.854], [-2.462, 3.073, 15.947], [-0.92, 9.39, 15.89], [-1.734, 5.646, 16.077], [0.794, 6.312, 16.05], [-0.432, 0.939, 16.069], [-6.009, 8.224, 16.113], [-3.966, 6.798, 16.157], [-2.966, 6.133, 18.399], [-3.75, 3.472, 18.219], [-0.466, 6.596, 18.285], [-4.729, 8.26, 18.299], [-5.473, 5.594, 18.032], [-2.236, 8.748, 18.08], [1.422, 4.472, 17.995], [0.634, 1.992, 18.283], [-4.04, 10.843, 18.181], [-1.252, 4.02, 18.217], [2.074, 7.067, 18.246], [-4.121, 5.138, 20.483], [-0.836, 8.257, 20.432], [-1.577, 5.681, 20.596], [-5.906, 7.262, 20.512], [-2.641, 10.403, 20.388], [-3.368, 7.79, 20.455], [0.241, 3.626, 20.416], [-0.462, 1.019, 20.5], [-5.204, 9.892, 20.4], [-2.3, 3.049, 20.459], [0.974, 6.163, 20.528], [-3.04, 6.239, 22.833], [-3.764, 3.635, 22.692], [-0.522, 6.79, 22.784], [-4.811, 8.219, 22.755], [-5.562, 5.666, 22.717], [-2.298, 8.813, 22.627], [1.424, 4.499, 22.66], [0.686, 1.965, 22.727], [-4.054, 10.811, 22.752], [-1.173, 4.166, 22.714], [2.092, 7.191, 22.683]]}, "structure_relaxed_in_r2scan": {"lattice_angstrom": [[4.002, 5.714, 0.0], [-8.004, 5.714, 0.0], [3.942, -0.019, 40.837]], "species": ["Zn", "Zn", "Zn", "Zn", "Zn", "Zn", "Zn", "Zn", "Zn", "Zn", "Zn", "Zn", "Zn", "Zn", "Zn", "Zn", "In", "P", "P", "P", "Zn", "Zn", "P", "P", "P", "Ga", "Ga", "Ga", "In", "In", "In", "P", "P", "P", "Ga", "P", "Ga", "P", "Ga", "P", "P", "In", "P", "In", "P", "In", "Ga", "P", "Ga", "P", "Ga", "P", "P", "In", "P", "In", "P", "In", "Ga", "P", "Ga", "P", "Ga", "P", "P", "In", "P", "In", "P", "In", "Ga", "P", "Ga", "P", "Ga", "P", "P", "P", "P", "In", "In", "In", "Ga", "Ga", "Ga", "P", "P", "P", "Zn", "P", "Zn", "Zn", "P", "P", "Zn", "Zn", "Zn", "Zn", "Zn", "Zn", "Zn", "Zn", "Zn", "Zn", "Zn", "Zn", "Zn", "Zn", "Zn", "Zn", "Zn", "Zn", "Zn", "Zn", "Zn", "Zn", "Zn", "Zn", "Zn", "Zn", "Zn", "Zn", "Zn", "Zn", "Zn", "Zn", "Zn", "Zn", "Zn", "Zn", "Zn", "Zn", "Zn", "Zn", "Zn", "Zn", "Zn", "Zn", "Zn", "Zn", "Zn", "Zn", "Zn", "Zn", "Zn", "Zn", "Zn"], "cartesian_positions_angstrom": [[-2.984, 6.206, -15.991], [-2.278, 8.929, -15.975], [-0.361, 6.762, -15.913], [-4.093, 11.044, -15.83], [-3.669, 3.583, -15.913], [0.601, 2.177, -15.682], [-1.138, 4.117, -15.736], [-4.841, 8.466, -15.789], [1.425, 4.712, -15.704], [-5.593, 5.985, -15.539], [-2.067, 1.881, -14.758], [-1.966, 7.378, -13.98], [-3.805, 5.552, -13.722], [-2.29, 10.051, -13.683], [0.117, 5.887, -13.607], [2.893, 5.717, -13.473], [-1.974, 2.737, -12.133], [0.073, 4.318, -11.923], [-3.999, 10.084, -11.93], [-4.079, 4.25, -11.862], [-1.953, 8.465, -11.76], [2.048, 3.127, -11.58], [-5.974, 7.056, -10.119], [2.002, 7.008, -10.015], [-2.01, 7.007, -10.01], [-3.965, 11.469, -9.973], [-4.002, 5.713, -9.97], [-0.011, 5.691, -9.967], [-5.987, 8.546, -8.038], [-2.005, 2.859, -8.017], [-2.003, 8.561, -8.013], [-3.992, 10.129, -8.0], [-4.009, 4.406, -7.984], [0.011, 4.391, -7.979], [-4.002, 5.714, -6.003], [-2.001, 7.021, -6.003], [4.002, 5.714, -6.003], [-6.003, 7.021, -6.003], [0.0, 5.714, -6.003], [2.001, 7.021, -6.003], [-4.002, 4.406, -4.002], [-2.001, 8.57, -4.002], [-4.002, 10.119, -4.002], [2.001, 2.857, -4.002], [0.0, 4.406, -4.002], [-2.001, 2.857, -4.002], [-4.002, 5.714, -2.001], [-2.001, 7.021, -2.001], [4.002, 5.714, -2.001], [-6.003, 7.021, -2.001], [0.0, 5.714, -2.001], [2.001, 7.021, -2.001], [-4.002, 4.406, 0.0], [-2.001, 8.57, 0.0], [-4.002, 10.119, 0.0], [2.001, 2.857, 0.0], [0.0, 4.406, 0.0], [-2.001, 2.857, 0.0], [-4.002, 5.714, 2.001], [-2.001, 7.021, 2.001], [4.002, 5.714, 2.001], [-6.003, 7.021, 2.001], [0.0, 5.714, 2.001], [2.001, 7.021, 2.001], [-4.002, 4.406, 4.002], [-2.001, 8.57, 4.002], [-4.002, 10.119, 4.002], [2.001, 2.857, 4.002], [0.0, 4.406, 4.002], [-2.001, 2.857, 4.002], [-4.002, 5.714, 6.003], [-2.001, 7.021, 6.003], [4.002, 5.714, 6.003], [-6.003, 7.021, 6.003], [0.0, 5.714, 6.003], [2.001, 7.021, 6.003], [-3.995, 10.103, 7.954], [-3.995, 4.389, 7.978], [-0.011, 4.399, 7.99], [-6.009, 8.578, 8.008], [-1.998, 2.821, 8.041], [-1.995, 8.542, 8.045], [-4.051, 11.44, 9.901], [-3.926, 5.75, 9.908], [0.005, 5.708, 9.975], [-6.014, 6.992, 10.074], [1.975, 7.048, 10.089], [-1.959, 7.047, 10.098], [1.93, 3.091, 11.637], [-3.982, 9.881, 11.686], [-1.973, 2.865, 11.862], [-2.005, 8.606, 11.826], [-0.092, 4.291, 11.905], [-4.09, 4.408, 11.956], [-5.717, 6.206, 12.527], [-3.991, 11.157, 13.613], [-0.386, 5.792, 13.679], [0.054, 8.362, 13.708], [-4.597, 8.192, 13.796], [0.645, 2.209, 13.82], [2.156, 7.107, 13.949], [-3.608, 5.318, 14.132], [-2.215, 7.54, 14.313], [1.884, 4.546, 14.508], [-6.081, 5.82, 15.221], [-3.556, 9.485, 15.836], [-0.107, 3.787, 15.866], [-2.477, 3.098, 15.934], [-0.95, 9.377, 15.887], [-1.729, 5.661, 16.066], [0.839, 6.32, 16.054], [-0.411, 0.996, 16.068], [-6.029, 8.249, 16.141], [-3.959, 6.847, 16.148], [-2.948, 6.146, 18.377], [-3.739, 3.456, 18.216], [-0.453, 6.55, 18.272], [-4.724, 8.277, 18.292], [-5.466, 5.636, 18.123], [-2.206, 8.772, 18.126], [1.435, 4.464, 18.035], [0.634, 1.991, 18.27], [-4.05, 10.868, 18.188], [-1.24, 3.988, 18.232], [2.064, 7.088, 18.257], [-4.112, 5.117, 20.465], [-0.836, 8.226, 20.445], [-1.566, 5.637, 20.581], [-5.919, 7.311, 20.522], [-2.646, 10.422, 20.409], [-3.38, 7.816, 20.446], [0.249, 3.637, 20.434], [-0.47, 1.065, 20.493], [-5.193, 9.918, 20.417], [-2.276, 3.016, 20.488], [0.994, 6.158, 20.489], [-3.027, 6.25, 22.805], [-3.751, 3.63, 22.711], [-0.497, 6.786, 22.761], [-4.812, 8.214, 22.75], [-5.55, 5.662, 22.677], [-2.297, 8.815, 22.651], [1.406, 4.512, 22.685], [0.689, 1.938, 22.745], [-4.062, 10.819, 22.768], [-1.185, 4.179, 22.753], [2.085, 7.206, 22.693]]}}, {"contact_face": "(0001)", "contact_strains_percent": [5.0, -0.7], "area_angstrom2": 68.6, "formula": "Ga18In18P39Zn75", "electron_barrier_eV": 1.04, "hole_barrier_eV": 0.7, "interface_energy_J_per_m2": 0.55, "rough_electron_barriers_at_the_semiconductors_upper_and_lower_faces_from_the_field_in_its_middle_eV": [1.13, 0.95], "k_mesh": [4, 4, 1], "largest_force_eV_per_angstrom": 0.066, "relaxation_settled": true, "thickest_mixed_layer_angstrom": 0.2, "contact_atoms": 75, "contact_atoms_over_3.6_angstrom_from_the_semiconductors": 57, "structure_from_the_learned_potential": {"lattice_angstrom": [[4.002, 5.714, 0.0], [-8.004, 5.714, 0.0], [1.263, -4.021, 41.52]], "species": ["Zn", "Zn", "Zn", "Zn", "Zn", "Zn", "Zn", "Zn", "Zn", "Zn", "Zn", "Zn", "Zn", "Zn", "Zn", "Zn", "Zn", "Zn", "Zn", "In", "In", "In", "P", "P", "P", "P", "P", "P", "Ga", "Ga", "Ga", "In", "In", "In", "P", "P", "P", "Ga", "P", "Ga", "P", "Ga", "P", "P", "In", "P", "In", "P", "In", "Ga", "P", "Ga", "P", "Ga", "P", "P", "In", "P", "In", "P", "In", "Ga", "P", "Ga", "P", "Ga", "P", "P", "In", "P", "In", "P", "In", "Ga", "P", "Ga", "P", "Ga", "P", "P", "P", "P", "In", "In", "In", "Ga", "Ga", "Ga", "P", "P", "P", "Zn", "Zn", "Zn", "P", "P", "P", "Zn", "Zn", "Zn", "Zn", "Zn", "Zn", "Zn", "Zn", "Zn", "Zn", "Zn", "Zn", "Zn", "Zn", "Zn", "Zn", "Zn", "Zn", "Zn", "Zn", "Zn", "Zn", "Zn", "Zn", "Zn", "Zn", "Zn", "Zn", "Zn", "Zn", "Zn", "Zn", "Zn", "Zn", "Zn", "Zn", "Zn", "Zn", "Zn", "Zn", "Zn", "Zn", "Zn", "Zn", "Zn", "Zn", "Zn", "Zn", "Zn", "Zn", "Zn", "Zn", "Zn"], "cartesian_positions_angstrom": [[-6.459, 7.989, -16.632], [0.736, 7.175, -16.636], [-4.015, 6.778, -16.547], [-1.849, 8.355, -16.652], [-0.656, 0.511, -16.333], [-1.108, 3.182, -16.337], [-1.522, 5.718, -16.07], [-3.596, 4.114, -16.384], [-4.247, 9.377, -16.017], [-6.111, 5.191, -15.843], [1.203, 4.691, -15.629], [-5.394, 7.289, -14.383], [-2.725, 7.395, -14.379], [1.933, 7.063, -14.361], [-0.341, 8.309, -14.449], [0.239, 2.466, -14.32], [-3.83, 11.326, -13.884], [-3.995, 5.238, -14.052], [-0.359, 5.81, -13.738], [-6.007, 8.578, -12.112], [-1.984, 2.75, -12.069], [-1.98, 8.508, -12.061], [-3.97, 10.097, -11.942], [-0.04, 4.417, -11.914], [-3.966, 4.345, -11.92], [-6.0, 7.035, -10.074], [2.01, 6.981, -10.017], [-1.992, 7.012, -10.022], [-3.982, 11.414, -9.972], [-0.006, 5.7, -9.925], [-3.997, 5.726, -9.982], [-2.005, 2.849, -8.025], [-5.991, 8.555, -8.032], [-1.997, 8.571, -8.016], [-3.995, 10.117, -7.985], [-4.001, 4.412, -7.997], [0.005, 4.384, -7.966], [-4.002, 5.714, -6.003], [-2.001, 7.021, -6.003], [4.002, 5.714, -6.003], [-6.003, 7.021, -6.003], [0.0, 5.714, -6.003], [2.001, 7.021, -6.003], [-4.002, 4.406, -4.002], [-2.001, 8.57, -4.002], [-4.002, 10.119, -4.002], [2.001, 2.857, -4.002], [0.0, 4.406, -4.002], [-2.001, 2.857, -4.002], [-4.002, 5.714, -2.001], [-2.001, 7.021, -2.001], [4.002, 5.714, -2.001], [-6.003, 7.021, -2.001], [0.0, 5.714, -2.001], [2.001, 7.021, -2.001], [-4.002, 4.406, 0.0], [-2.001, 8.57, 0.0], [-4.002, 10.119, 0.0], [2.001, 2.857, 0.0], [0.0, 4.406, 0.0], [-2.001, 2.857, 0.0], [-4.002, 5.714, 2.001], [-2.001, 7.021, 2.001], [4.002, 5.714, 2.001], [-6.003, 7.021, 2.001], [0.0, 5.714, 2.001], [2.001, 7.021, 2.001], [-4.002, 4.406, 4.002], [-2.001, 8.57, 4.002], [-4.002, 10.119, 4.002], [2.001, 2.857, 4.002], [0.0, 4.406, 4.002], [-2.001, 2.857, 4.002], [-4.002, 5.714, 6.003], [-2.001, 7.021, 6.003], [4.002, 5.714, 6.003], [-6.003, 7.021, 6.003], [0.0, 5.714, 6.003], [2.001, 7.021, 6.003], [-4.001, 10.12, 7.984], [0.002, 4.392, 7.967], [-4.017, 4.386, 7.976], [-5.995, 8.552, 8.033], [-2.005, 2.838, 8.041], [-2.018, 8.542, 8.044], [-0.007, 5.757, 9.904], [-4.02, 11.45, 9.96], [-4.02, 5.702, 9.952], [-6.001, 7.039, 10.089], [1.999, 7.036, 10.084], [-2.032, 7.005, 10.072], [-6.032, 8.741, 11.667], [-2.03, 8.556, 11.792], [-2.002, 2.959, 11.734], [-0.058, 4.29, 11.799], [-3.93, 9.985, 11.87], [-4.022, 4.152, 11.819], [-7.206, 6.015, 13.385], [0.008, 5.76, 13.611], [-4.402, 5.33, 13.757], [2.6, 4.552, 13.832], [-2.61, 7.178, 13.904], [0.235, 2.802, 13.807], [2.145, 7.12, 13.91], [-0.3, 8.277, 13.796], [-5.295, 7.636, 14.044], [-2.239, 10.731, 15.674], [-1.571, 5.494, 15.769], [0.9, 4.431, 15.878], [3.284, 5.983, 16.018], [-4.318, 9.139, 15.998], [0.606, 7.065, 16.074], [-3.702, 3.961, 15.941], [-3.975, 6.561, 16.106], [-1.225, 2.888, 15.985], [-1.853, 8.199, 16.255], [1.43, 1.86, 16.359], [-2.421, 6.771, 18.448], [-2.869, 9.397, 18.359], [2.555, 4.626, 18.178], [0.045, 5.728, 18.264], [-4.71, 5.195, 18.21], [-7.229, 6.229, 18.469], [2.28, 7.241, 18.366], [-0.234, 8.346, 18.353], [-4.932, 7.786, 18.433], [0.372, 3.13, 18.338], [-2.109, 4.178, 18.142], [-3.334, 8.005, 20.67], [-3.747, 10.587, 20.659], [1.712, 5.902, 20.6], [-0.827, 6.964, 20.666], [-5.585, 6.45, 20.665], [-0.119, 1.735, 20.698], [-2.644, 2.802, 20.538], [-1.204, 9.587, 20.525], [2.052, 3.325, 20.534], [-0.488, 4.371, 20.515], [-3.022, 5.406, 20.571], [-2.376, 6.751, 23.091], [-2.784, 9.408, 22.895], [2.699, 4.72, 22.813], [0.104, 5.763, 22.855], [-4.555, 5.278, 22.784], [-7.031, 6.318, 23.178], [2.305, 7.288, 22.908], [-0.275, 8.348, 22.795], [-4.901, 7.822, 22.804], [0.476, 3.118, 22.783], [-2.109, 4.197, 22.724]]}, "structure_relaxed_in_r2scan": {"lattice_angstrom": [[4.002, 5.714, 0.0], [-8.004, 5.714, 0.0], [1.381, -4.013, 41.56]], "species": ["Zn", "Zn", "Zn", "Zn", "Zn", "Zn", "Zn", "Zn", "Zn", "Zn", "Zn", "Zn", "Zn", "Zn", "Zn", "Zn", "Zn", "Zn", "Zn", "In", "In", "In", "P", "P", "P", "P", "P", "P", "Ga", "Ga", "Ga", "In", "In", "In", "P", "P", "P", "Ga", "P", "Ga", "P", "Ga", "P", "P", "In", "P", "In", "P", "In", "Ga", "P", "Ga", "P", "Ga", "P", "P", "In", "P", "In", "P", "In", "Ga", "P", "Ga", "P", "Ga", "P", "P", "In", "P", "In", "P", "In", "Ga", "P", "Ga", "P", "Ga", "P", "P", "P", "P", "In", "In", "In", "Ga", "Ga", "Ga", "P", "P", "P", "Zn", "Zn", "Zn", "P", "P", "P", "Zn", "Zn", "Zn", "Zn", "Zn", "Zn", "Zn", "Zn", "Zn", "Zn", "Zn", "Zn", "Zn", "Zn", "Zn", "Zn", "Zn", "Zn", "Zn", "Zn", "Zn", "Zn", "Zn", "Zn", "Zn", "Zn", "Zn", "Zn", "Zn", "Zn", "Zn", "Zn", "Zn", "Zn", "Zn", "Zn", "Zn", "Zn", "Zn", "Zn", "Zn", "Zn", "Zn", "Zn", "Zn", "Zn", "Zn", "Zn", "Zn", "Zn", "Zn", "Zn", "Zn"], "cartesian_positions_angstrom": [[-6.476, 7.934, -16.627], [0.701, 7.19, -16.662], [-4.05, 6.75, -16.555], [-1.876, 8.317, -16.629], [-0.672, 0.509, -16.359], [-1.13, 3.186, -16.411], [-1.547, 5.709, -16.057], [-3.624, 4.111, -16.413], [-4.258, 9.382, -16.209], [-6.114, 5.184, -15.868], [1.163, 4.694, -15.695], [-5.418, 7.245, -14.36], [-2.724, 7.33, -14.348], [1.952, 7.02, -14.36], [-0.33, 8.234, -14.424], [0.22, 2.541, -14.328], [-3.747, 11.349, -13.922], [-4.03, 5.184, -14.048], [-0.336, 5.712, -13.772], [-5.976, 8.606, -12.099], [-1.977, 2.762, -12.07], [-1.981, 8.531, -12.048], [-3.954, 10.138, -11.961], [-0.03, 4.414, -11.881], [-3.961, 4.343, -11.894], [-5.988, 7.045, -10.067], [2.017, 6.984, -10.017], [-1.989, 7.013, -10.016], [-3.97, 11.425, -9.974], [0.003, 5.704, -9.909], [-3.99, 5.728, -9.971], [-2.004, 2.848, -8.023], [-5.989, 8.56, -8.025], [-1.995, 8.572, -8.011], [-3.991, 10.122, -7.991], [-3.999, 4.411, -7.992], [0.004, 4.385, -7.958], [-4.002, 5.714, -6.003], [-2.001, 7.021, -6.003], [4.002, 5.714, -6.003], [-6.003, 7.021, -6.003], [0.0, 5.714, -6.003], [2.001, 7.021, -6.003], [-4.002, 4.406, -4.002], [-2.001, 8.57, -4.002], [-4.002, 10.119, -4.002], [2.001, 2.857, -4.002], [0.0, 4.406, -4.002], [-2.001, 2.857, -4.002], [-4.002, 5.714, -2.001], [-2.001, 7.021, -2.001], [4.002, 5.714, -2.001], [-6.003, 7.021, -2.001], [0.0, 5.714, -2.001], [2.001, 7.021, -2.001], [-4.002, 4.406, 0.0], [-2.001, 8.57, 0.0], [-4.002, 10.119, 0.0], [2.001, 2.857, 0.0], [0.0, 4.406, 0.0], [-2.001, 2.857, 0.0], [-4.002, 5.714, 2.001], [-2.001, 7.021, 2.001], [4.002, 5.714, 2.001], [-6.003, 7.021, 2.001], [0.0, 5.714, 2.001], [2.001, 7.021, 2.001], [-4.002, 4.406, 4.002], [-2.001, 8.57, 4.002], [-4.002, 10.119, 4.002], [2.001, 2.857, 4.002], [0.0, 4.406, 4.002], [-2.001, 2.857, 4.002], [-4.002, 5.714, 6.003], [-2.001, 7.021, 6.003], [4.002, 5.714, 6.003], [-6.003, 7.021, 6.003], [0.0, 5.714, 6.003], [2.001, 7.021, 6.003], [-4.002, 10.124, 7.991], [-0.002, 4.39, 7.967], [-4.021, 4.378, 7.976], [-5.996, 8.554, 8.024], [-2.006, 2.834, 8.037], [-2.025, 8.538, 8.038], [-0.004, 5.759, 9.899], [-4.02, 11.46, 9.962], [-4.026, 5.707, 9.938], [-6.002, 7.043, 10.08], [1.993, 7.036, 10.084], [-2.038, 6.99, 10.061], [-6.036, 8.753, 11.64], [-2.061, 8.566, 11.748], [-2.025, 2.975, 11.714], [-0.078, 4.288, 11.793], [-3.943, 9.998, 11.875], [-4.061, 4.143, 11.813], [-7.242, 6.023, 13.384], [0.031, 5.74, 13.612], [-4.373, 5.353, 13.738], [2.553, 4.536, 13.83], [-2.552, 7.149, 13.891], [0.228, 2.822, 13.798], [2.16, 7.101, 13.9], [-0.25, 8.27, 13.745], [-5.317, 7.622, 14.034], [-2.266, 10.773, 15.755], [-1.597, 5.503, 15.868], [0.86, 4.44, 15.932], [3.228, 5.997, 16.08], [-4.32, 9.155, 15.994], [0.574, 7.056, 16.058], [-3.717, 3.98, 15.967], [-4.01, 6.587, 16.076], [-1.276, 2.899, 15.961], [-1.87, 8.231, 16.157], [1.372, 1.893, 16.334], [-2.416, 6.765, 18.399], [-2.811, 9.367, 18.363], [2.589, 4.624, 18.23], [0.09, 5.73, 18.357], [-4.64, 5.216, 18.309], [-7.197, 6.228, 18.464], [2.267, 7.255, 18.38], [-0.271, 8.324, 18.341], [-4.961, 7.783, 18.436], [0.391, 3.122, 18.38], [-2.092, 4.159, 18.213], [-3.322, 7.992, 20.647], [-3.714, 10.563, 20.614], [1.718, 5.895, 20.619], [-0.819, 6.958, 20.685], [-5.549, 6.43, 20.704], [-0.124, 1.72, 20.666], [-2.643, 2.809, 20.582], [-1.18, 9.569, 20.544], [2.054, 3.322, 20.566], [-0.492, 4.352, 20.546], [-2.969, 5.4, 20.58], [-2.39, 6.806, 22.973], [-2.733, 9.425, 22.89], [2.73, 4.714, 22.782], [0.127, 5.776, 22.916], [-4.534, 5.273, 22.815], [-7.059, 6.332, 23.082], [2.34, 7.297, 22.896], [-0.225, 8.338, 22.792], [-4.879, 7.826, 22.807], [0.508, 3.14, 22.773], [-2.078, 4.197, 22.773]]}}, {"contact_face": "(0001)", "contact_strains_percent": [1.5, 0.4], "area_angstrom2": 91.5, "formula": "Ga24In28P52Zn90", "electron_barrier_eV": 0.98, "hole_barrier_eV": 0.75, "interface_energy_J_per_m2": 0.63, "k_mesh": [4, 2, 1], "largest_force_eV_per_angstrom": 0.047, "relaxation_settled": true, "thickest_mixed_layer_angstrom": 0.0, "contact_atoms": 90, "contact_atoms_over_3.6_angstrom_from_the_semiconductors": 62, "structure_from_the_learned_potential": {"lattice_angstrom": [[-8.004, 0.0, 0.0], [-4.002, -11.427, 0.0], [-1.376, -3.012, 41.086]], "species": ["Zn", "Zn", "Zn", "Zn", "Zn", "Zn", "Zn", "Zn", "Zn", "Zn", "Zn", "Zn", "Zn", "Zn", "Zn", "Zn", "Zn", "Zn", "Zn", "Zn", "Zn", "Zn", "Zn", "Zn", "Zn", "Zn", "Zn", "Zn", "Zn", "Zn", "In", "In", "In", "In", "P", "P", "P", "P", "P", "P", "P", "Ga", "Ga", "P", "Ga", "Ga", "In", "In", "In", "In", "P", "P", "P", "P", "Ga", "P", "Ga", "P", "Ga", "P", "Ga", "P", "P", "In", "P", "In", "P", "In", "P", "In", "Ga", "P", "Ga", "P", "Ga", "P", "Ga", "P", "P", "In", "P", "In", "P", "In", "P", "In", "Ga", "P", "Ga", "P", "Ga", "P", "Ga", "P", "P", "In", "P", "In", "P", "In", "P", "In", "Ga", "P", "Ga", "P", "Ga", "P", "Ga", "P", "P", "P", "P", "P", "In", "In", "In", "In", "Ga", "Ga", "P", "Ga", "Ga", "P", "P", "P", "P", "P", "P", "P", "In", "In", "In", "In", "Zn", "Zn", "Zn", "Zn", "Zn", "Zn", "Zn", "Zn", "Zn", "Zn", "Zn", "Zn", "Zn", "Zn", "Zn", "Zn", "Zn", "Zn", "Zn", "Zn", "Zn", "Zn", "Zn", "Zn", "Zn", "Zn", "Zn", "Zn", "Zn", "Zn", "Zn", "Zn", "Zn", "Zn", "Zn", "Zn", "Zn", "Zn", "Zn", "Zn", "Zn", "Zn", "Zn", "Zn", "Zn", "Zn", "Zn", "Zn", "Zn", "Zn", "Zn", "Zn", "Zn", "Zn", "Zn", "Zn", "Zn", "Zn", "Zn", "Zn"], "cartesian_positions_angstrom": [[-1.989, -3.508, -17.143], [-5.995, -1.195, -17.156], [-5.987, -10.333, -17.086], [-3.336, -5.79, -17.112], [-3.323, -1.189, -17.12], [-8.649, -5.788, -17.059], [-9.995, -8.086, -17.026], [-0.643, -1.182, -17.07], [-11.348, -10.34, -17.001], [-7.311, -3.534, -17.04], [-8.626, -10.353, -16.983], [-4.678, -3.539, -17.031], [-5.994, -5.819, -16.83], [-7.328, -8.031, -16.653], [-4.657, -8.021, -16.612], [-2.003, -1.854, -14.94], [-10.011, -6.542, -14.849], [-7.319, -1.963, -14.825], [-4.669, -1.952, -14.849], [-10.005, -11.157, -14.722], [-6.008, -9.159, -14.634], [-8.707, -4.222, -14.663], [-3.345, -8.949, -14.578], [-8.66, -8.94, -14.598], [-3.293, -4.223, -14.671], [-5.997, -4.252, -14.537], [-7.369, -6.404, -14.119], [-4.622, -6.396, -14.104], [-0.598, 0.177, -13.848], [-3.402, 0.179, -13.844], [-5.994, -2.695, -12.148], [-1.993, -2.843, -12.129], [-9.994, -8.626, -12.05], [-5.999, -8.73, -11.908], [-3.94, -1.195, -11.927], [-8.05, -1.194, -11.931], [-7.954, -7.113, -11.917], [-4.037, -7.121, -11.909], [-5.996, -4.359, -10.156], [-1.995, -4.422, -10.117], [-9.997, -10.151, -10.01], [-7.98, -5.702, -10.021], [-4.015, -5.704, -10.019], [-5.996, -10.199, -9.895], [-7.986, -0.035, -9.89], [-4.007, -0.037, -9.887], [-6.0, -2.907, -8.047], [-1.997, -2.901, -8.052], [-10.001, -8.555, -8.024], [-5.999, -8.535, -7.986], [-8.0, -6.989, -8.005], [-3.998, -6.989, -8.004], [-7.992, -1.359, -7.948], [-4.006, -1.36, -7.946], [-8.004, -5.714, -6.003], [-10.005, -10.119, -6.003], [-4.002, -5.714, -6.003], [-6.003, -10.119, -6.003], [-4.002, 0.0, -6.003], [-6.003, -4.406, -6.003], [0.0, 0.0, -6.003], [-2.001, -4.406, -6.003], [-8.004, -7.021, -4.002], [-10.005, -8.57, -4.002], [-4.002, -7.021, -4.002], [-6.003, -8.57, -4.002], [-4.002, -1.308, -4.002], [-6.003, -2.857, -4.002], [-8.004, -1.308, -4.002], [-2.001, -2.857, -4.002], [-8.004, -5.714, -2.001], [-10.005, -10.119, -2.001], [-4.002, -5.714, -2.001], [-6.003, -10.119, -2.001], [-4.002, 0.0, -2.001], [-6.003, -4.406, -2.001], [0.0, 0.0, -2.001], [-2.001, -4.406, -2.001], [-8.004, -7.021, 0.0], [-10.005, -8.57, 0.0], [-4.002, -7.021, 0.0], [-6.003, -8.57, 0.0], [-4.002, -1.308, 0.0], [-6.003, -2.857, 0.0], [-8.004, -1.308, 0.0], [-2.001, -2.857, 0.0], [-8.004, -5.714, 2.001], [-10.005, -10.119, 2.001], [-4.002, -5.714, 2.001], [-6.003, -10.119, 2.001], [-4.002, 0.0, 2.001], [-6.003, -4.406, 2.001], [0.0, 0.0, 2.001], [-2.001, -4.406, 2.001], [-8.004, -7.021, 4.002], [-10.005, -8.57, 4.002], [-4.002, -7.021, 4.002], [-6.003, -8.57, 4.002], [-4.002, -1.308, 4.002], [-6.003, -2.857, 4.002], [-8.004, -1.308, 4.002], [-2.001, -2.857, 4.002], [-8.004, -5.714, 6.003], [-10.005, -10.119, 6.003], [-4.002, -5.714, 6.003], [-6.003, -10.119, 6.003], [-4.002, 0.0, 6.003], [-6.003, -4.406, 6.003], [0.0, 0.0, 6.003], [-2.001, -4.406, 6.003], [-8.017, -1.364, 7.942], [-3.996, -1.363, 7.943], [-8.008, -6.991, 8.003], [-4.005, -6.991, 8.002], [-10.009, -8.535, 7.988], [-6.007, -8.556, 8.032], [-6.007, -2.903, 8.054], [-2.005, -2.913, 8.053], [-3.998, -0.032, 9.876], [-8.022, -0.036, 9.876], [-10.012, -10.201, 9.889], [-3.986, -5.72, 10.022], [-8.033, -5.72, 10.023], [-6.008, -10.15, 10.021], [-6.009, -4.44, 10.108], [-2.008, -4.368, 10.163], [-4.072, -1.202, 11.907], [-7.957, -1.211, 11.903], [-8.06, -7.16, 11.906], [-3.964, -7.157, 11.907], [-10.016, -8.793, 11.95], [-6.012, -2.862, 12.114], [-6.011, -8.676, 12.111], [-2.014, -2.696, 12.16], [-7.519, 0.18, 13.803], [-4.557, 0.185, 13.803], [-8.622, -6.332, 14.035], [-3.436, -6.337, 14.047], [-2.025, -4.234, 14.556], [-7.328, -4.158, 14.593], [-4.753, -4.16, 14.586], [-10.043, -9.362, 14.662], [-6.031, -11.1, 14.802], [-7.409, -8.871, 14.72], [-4.669, -8.866, 14.73], [-6.029, -6.486, 14.792], [-3.358, -1.935, 14.872], [-8.713, -1.915, 14.911], [-6.036, -1.812, 14.909], [-10.027, -7.217, 16.131], [-6.039, -0.338, 17.118], [-7.43, -7.254, 16.933], [-4.645, -7.254, 16.956], [-8.728, -5.017, 16.96], [-3.354, -5.01, 16.891], [-7.363, -2.687, 17.068], [-4.711, -2.681, 17.078], [-6.038, -4.975, 17.051], [-8.729, -9.534, 17.02], [-11.358, -9.541, 16.996], [-6.041, -9.557, 17.04], [-0.694, -0.386, 17.202], [-3.39, -0.377, 17.121], [-2.035, -2.716, 17.15], [-6.028, -1.913, 19.453], [-8.706, -1.933, 19.447], [-7.374, -4.236, 19.33], [-3.366, -1.925, 19.4], [-2.032, -4.254, 19.366], [-8.72, -6.524, 19.292], [-4.694, -4.226, 19.327], [-3.339, -6.518, 19.236], [-10.031, -8.765, 19.349], [-6.032, -6.502, 19.408], [-4.69, -8.764, 19.26], [-11.363, -11.063, 19.425], [-7.373, -8.765, 19.272], [-6.032, -11.045, 19.5], [-8.704, -11.049, 19.443], [-6.014, -0.387, 21.83], [-0.723, -0.39, 21.836], [-7.367, -2.688, 21.657], [-3.374, -0.383, 21.744], [-2.03, -2.687, 21.736], [-8.706, -5.002, 21.673], [-4.705, -2.681, 21.715], [-3.37, -4.987, 21.615], [-10.037, -7.278, 21.664], [-6.034, -4.994, 21.69], [-4.702, -7.281, 21.661], [-11.381, -9.554, 21.641], [-7.379, -7.29, 21.659], [-6.063, -9.551, 21.786], [-8.689, -9.554, 21.786]]}, "structure_relaxed_in_r2scan": {"lattice_angstrom": [[-8.004, 0.0, 0.0], [-4.002, -11.427, 0.0], [-1.373, -2.98, 40.995]], "species": ["Zn", "Zn", "Zn", "Zn", "Zn", "Zn", "Zn", "Zn", "Zn", "Zn", "Zn", "Zn", "Zn", "Zn", "Zn", "Zn", "Zn", "Zn", "Zn", "Zn", "Zn", "Zn", "Zn", "Zn", "Zn", "Zn", "Zn", "Zn", "Zn", "Zn", "In", "In", "In", "In", "P", "P", "P", "P", "P", "P", "P", "Ga", "Ga", "P", "Ga", "Ga", "In", "In", "In", "In", "P", "P", "P", "P", "Ga", "P", "Ga", "P", "Ga", "P", "Ga", "P", "P", "In", "P", "In", "P", "In", "P", "In", "Ga", "P", "Ga", "P", "Ga", "P", "Ga", "P", "P", "In", "P", "In", "P", "In", "P", "In", "Ga", "P", "Ga", "P", "Ga", "P", "Ga", "P", "P", "In", "P", "In", "P", "In", "P", "In", "Ga", "P", "Ga", "P", "Ga", "P", "Ga", "P", "P", "P", "P", "P", "In", "In", "In", "In", "Ga", "Ga", "P", "Ga", "Ga", "P", "P", "P", "P", "P", "P", "P", "In", "In", "In", "In", "Zn", "Zn", "Zn", "Zn", "Zn", "Zn", "Zn", "Zn", "Zn", "Zn", "Zn", "Zn", "Zn", "Zn", "Zn", "Zn", "Zn", "Zn", "Zn", "Zn", "Zn", "Zn", "Zn", "Zn", "Zn", "Zn", "Zn", "Zn", "Zn", "Zn", "Zn", "Zn", "Zn", "Zn", "Zn", "Zn", "Zn", "Zn", "Zn", "Zn", "Zn", "Zn", "Zn", "Zn", "Zn", "Zn", "Zn", "Zn", "Zn", "Zn", "Zn", "Zn", "Zn", "Zn", "Zn", "Zn", "Zn", "Zn", "Zn", "Zn"], "cartesian_positions_angstrom": [[-1.987, -3.541, -17.07], [-6.001, -1.213, -17.144], [-5.998, -10.346, -17.08], [-3.36, -5.825, -17.048], [-3.324, -1.199, -17.102], [-8.624, -5.812, -16.934], [-9.993, -8.097, -17.014], [-0.65, -1.19, -17.042], [-11.375, -10.353, -17.008], [-7.323, -3.545, -17.008], [-8.62, -10.364, -16.995], [-4.673, -3.541, -17.023], [-5.992, -5.831, -17.0], [-7.322, -8.052, -16.718], [-4.676, -8.042, -16.689], [-2.001, -1.85, -14.916], [-10.031, -6.56, -14.834], [-7.32, -1.974, -14.848], [-4.664, -1.952, -14.845], [-10.016, -11.168, -14.838], [-5.99, -9.089, -14.626], [-8.689, -4.221, -14.689], [-3.342, -8.942, -14.632], [-8.65, -8.946, -14.621], [-3.307, -4.24, -14.716], [-5.996, -4.284, -14.58], [-7.346, -6.444, -14.163], [-4.62, -6.424, -14.105], [-0.57, 0.194, -13.862], [-3.404, 0.203, -13.862], [-5.99, -2.676, -12.158], [-1.984, -2.859, -12.142], [-9.996, -8.583, -12.048], [-6.003, -8.714, -11.848], [-3.918, -1.182, -11.94], [-8.063, -1.184, -11.934], [-7.948, -7.097, -11.925], [-4.052, -7.117, -11.881], [-5.999, -4.345, -10.158], [-2.001, -4.42, -10.116], [-10.001, -10.144, -10.026], [-7.98, -5.698, -10.027], [-4.022, -5.704, -10.01], [-6.003, -10.221, -9.875], [-7.982, -0.041, -9.89], [-4.019, -0.043, -9.89], [-6.003, -2.906, -8.049], [-1.999, -2.896, -8.059], [-10.001, -8.554, -8.032], [-6.002, -8.532, -7.987], [-8.002, -6.987, -8.01], [-3.999, -6.991, -7.998], [-7.994, -1.36, -7.944], [-4.01, -1.362, -7.945], [-8.004, -5.714, -6.003], [-10.005, -10.119, -6.003], [-4.002, -5.714, -6.003], [-6.003, -10.119, -6.003], [-4.002, 0.0, -6.003], [-6.003, -4.406, -6.003], [0.0, 0.0, -6.003], [-2.001, -4.406, -6.003], [-8.004, -7.021, -4.002], [-10.005, -8.57, -4.002], [-4.002, -7.021, -4.002], [-6.003, -8.57, -4.002], [-4.002, -1.308, -4.002], [-6.003, -2.857, -4.002], [-8.004, -1.308, -4.002], [-2.001, -2.857, -4.002], [-8.004, -5.714, -2.001], [-10.005, -10.119, -2.001], [-4.002, -5.714, -2.001], [-6.003, -10.119, -2.001], [-4.002, 0.0, -2.001], [-6.003, -4.406, -2.001], [0.0, 0.0, -2.001], [-2.001, -4.406, -2.001], [-8.004, -7.021, 0.0], [-10.005, -8.57, 0.0], [-4.002, -7.021, 0.0], [-6.003, -8.57, 0.0], [-4.002, -1.308, 0.0], [-6.003, -2.857, 0.0], [-8.004, -1.308, 0.0], [-2.001, -2.857, 0.0], [-8.004, -5.714, 2.001], [-10.005, -10.119, 2.001], [-4.002, -5.714, 2.001], [-6.003, -10.119, 2.001], [-4.002, 0.0, 2.001], [-6.003, -4.406, 2.001], [0.0, 0.0, 2.001], [-2.001, -4.406, 2.001], [-8.004, -7.021, 4.002], [-10.005, -8.57, 4.002], [-4.002, -7.021, 4.002], [-6.003, -8.57, 4.002], [-4.002, -1.308, 4.002], [-6.003, -2.857, 4.002], [-8.004, -1.308, 4.002], [-2.001, -2.857, 4.002], [-8.004, -5.714, 6.003], [-10.005, -10.119, 6.003], [-4.002, -5.714, 6.003], [-6.003, -10.119, 6.003], [-4.002, 0.0, 6.003], [-6.003, -4.406, 6.003], [0.0, 0.0, 6.003], [-2.001, -4.406, 6.003], [-8.019, -1.366, 7.941], [-3.999, -1.365, 7.948], [-8.011, -6.994, 8.006], [-4.007, -6.996, 8.003], [-10.01, -8.538, 7.994], [-6.01, -8.56, 8.041], [-6.009, -2.904, 8.064], [-2.007, -2.913, 8.055], [-3.993, -0.046, 9.893], [-8.037, -0.044, 9.881], [-10.016, -10.224, 9.884], [-3.989, -5.72, 10.022], [-8.04, -5.724, 10.03], [-6.015, -10.144, 10.041], [-6.015, -4.441, 10.115], [-2.012, -4.359, 10.167], [-4.097, -1.207, 11.933], [-7.95, -1.205, 11.91], [-8.084, -7.148, 11.914], [-3.96, -7.143, 11.898], [-10.032, -8.773, 11.909], [-6.033, -2.89, 12.148], [-6.019, -8.621, 12.108], [-2.018, -2.679, 12.155], [-7.483, 0.182, 13.816], [-4.565, 0.185, 13.844], [-8.611, -6.353, 14.09], [-3.45, -6.342, 14.073], [-2.021, -4.236, 14.611], [-7.322, -4.162, 14.654], [-4.723, -4.16, 14.664], [-10.032, -9.301, 14.667], [-6.008, -11.105, 14.878], [-7.415, -8.88, 14.742], [-4.655, -8.859, 14.751], [-6.013, -6.517, 14.86], [-3.345, -1.92, 14.877], [-8.691, -1.903, 14.917], [-6.018, -1.782, 14.931], [-10.034, -7.215, 16.204], [-6.027, -0.353, 17.171], [-7.436, -7.26, 16.952], [-4.634, -7.26, 17.024], [-8.71, -5.029, 16.987], [-3.348, -5.026, 16.995], [-7.356, -2.694, 17.064], [-4.69, -2.703, 17.042], [-6.028, -4.983, 17.038], [-8.738, -9.53, 17.027], [-11.35, -9.543, 17.018], [-6.028, -9.543, 17.054], [-0.67, -0.378, 17.186], [-3.406, -0.364, 17.089], [-2.017, -2.721, 17.128], [-6.036, -1.913, 19.436], [-8.705, -1.932, 19.415], [-7.381, -4.24, 19.314], [-3.369, -1.937, 19.348], [-2.031, -4.256, 19.391], [-8.73, -6.52, 19.328], [-4.704, -4.234, 19.322], [-3.347, -6.528, 19.326], [-10.03, -8.761, 19.388], [-6.032, -6.506, 19.398], [-4.69, -8.774, 19.319], [-11.368, -11.056, 19.407], [-7.387, -8.773, 19.264], [-6.034, -11.064, 19.417], [-8.704, -11.048, 19.413], [-6.006, -0.379, 21.766], [-0.712, -0.382, 21.746], [-7.361, -2.677, 21.628], [-3.356, -0.374, 21.667], [-2.031, -2.674, 21.666], [-8.693, -5.002, 21.656], [-4.692, -2.674, 21.645], [-3.373, -4.994, 21.624], [-10.024, -7.288, 21.688], [-6.034, -4.996, 21.656], [-4.703, -7.281, 21.67], [-11.364, -9.539, 21.636], [-7.368, -7.302, 21.61], [-6.046, -9.55, 21.656], [-8.692, -9.557, 21.728]]}}], "notes_on_the_results": {"notes": ["in cells 1 and 2 the two interfaces together are rich in the semiconductor's anions, as the search could choose among a face's endings and add atoms; a real contact with fewer to draw on could have another barrier", "the search could add or remove atoms at the chemical potentials given, as if from a reservoir, and the interface energy includes what that gained; had the two crystals been their only source, with pure elements left over or the alloy's proportions shifted, the same cells would give 0.66 J/m², or less if those elements reacted in turn", "the learned potential has this contact's own cell up to 12% from r²SCAN's, so its choice of cells, and the strain energy that the interface energy rests on, are less sure"]}, "run_times": ["structure search with the learned potential PET-MAD, 3 runs (147 to 194 atoms): 546 to 781 s each on 16 vCPUs (AMD EPYC, Intel Xeon).", "r²SCAN relaxation in our DFT code, 3 runs (147 to 194 atoms): 145 to 245 s each on 16 vCPUs (AMD EPYC, Intel Xeon).", "r²SCAN single point in our DFT code (147 atoms): 2,007 s on 16 vCPUs (Intel Xeon).", "r²SCAN single point in our DFT code (150 atoms): 240 s on 16 vCPUs (AMD EPYC).", "r²SCAN single point in our DFT code (194 atoms): 110 s on 60 vCPUs (AMD EPYC)."]}